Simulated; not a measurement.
{"formula": "Ti6CuAl5", "space_group": "Cmmm", "property": "altermagnetism and spin splitting", "method": {"name": "r²SCAN", "program": "dft", "known_error": "Its classing of a given order agreed with a second analysis for all 137 antiferromagnets in our tests, so it is as sure as the calculated order and structure."}, "notes": ["In the calculated order, spins are parallel out to 3.93 Å, and opposed in all of the Ti2–Ti2 pairs at 4.02 Å and in all of the Ti1–Ti1 pairs at 4.10 Å. An element's sites are numbered as they come in the structure. The real crystal's pattern can be another.", "The remaining notes are on the crystal's structure and ground state.", "r²SCAN can give a metal moments that are too large, or that the real one lacks, and can choose the wrong order."], "structure": {"cell": {"a": 3.935, "b": 11.742, "c": 8.264}, "sites": [["Ti", "4k", 0, 0, 0.2522], ["Ti", "8n", 0, 0.3337, 0.2434], ["Cu", "2b", 0.5, 0, 0], ["Al", "2c", 0.5, 0, 0.5], ["Al", "4i", 0, 0.1584, 0], ["Al", "4j", 0, 0.1675, 0.5]], "relaxed_in": "r²SCAN", "starting_structure": "a calculated one from the Alexandria database"}, "values": {"is_altermagnet": false, "largest_spin_moment_within_a_sphere_μB": 0.81, "best_other_order_less_best_altermagnet_meV_per_magnetic_atom": -13}, "ground_state": {"method": "r²SCAN", "program": "dft", "energy_above_hull_meV_per_atom": 12, "magnetic_order": "antiferromagnetic"}, "notes_on_the_results": {"notes": ["It isn't an altermagnet, since an inversion takes one spin's atoms to the other's, which makes the two spins' bands the same at every k-point. Of the orders that were searched, the best altermagnet lies 13 meV per Ti higher. That compares the best order of each sort on the structure and k-points of the search's rougher runs, and so leaves out what each gains by relaxing."]}}